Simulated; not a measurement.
{"formula": "BaZrS3", "space_group": "Pnma", "property": "doping limits", "method": {"name": "r²SCAN+rVV10 supercells of the charged native defects, at one k-point, corrected for their size, and set against HSE06's band edges", "program": "VASP 6.6.1, with our DFT code for the band edges and the permittivity, and pydefect 0.10.1 for the correction", "known_error": "Where two crystals' limits differed by 0.75 eV or more, the one with the lower value had reached the higher measured carrier density in 26 of 26 p-type pairs, mostly against three oxides, and 36 of 47 n-type ones, and in wide gaps the limits can be too hopeful by 0.7 eV or more."}, "notes": ["The limits are from vacancies of Ba, Zr and S; interstitial Ba, Zr and S; the antisites S on Ba, S on Zr, Ba on S, Zr on S, Zr on Ba and Ba on Zr. Net charges are in brackets, with any spin. With its electrons paired, each is taken at its usual charges, or, if it has none, at growing charges of both signs, up to one that is too great for it, and beyond 4 only as far as its ions' full charges lead. Unpaired electrons are tried where one of those states has a level for them. A listed state needn't be the defect's stable one anywhere in the gap, and at a high charge may include carriers that the host traps beside it. The supercell has 60 atoms, and its images lie 10.0 Å apart. There, at one mean-value k-point, away from Γ, VASP relaxed 85 defect structures with PBEsol, and then, with r²SCAN+rVV10, each defect's best at each charge that it held. A relaxation stops, often at its first step in the second functional, once it is predicted to gain under 4 meV more in the first or 8 meV in the second, and that gain is counted. One that runs out of steps may have up to 50 meV left. The size correction (after Kumagai and Oba) uses a static permittivity of 59 to 66 by axis.", "A limit is the Fermi level at which the first of these native defects costs nothing, and says nothing of whether a dopant dissolves or is shallow.", "The remaining notes are on the crystal's structure and ground state.", "The gap in r²SCAN+rVV10 is typically 20 to 30% too narrow, by our tests."], "structure": {"cell": {"a": 7.098, "b": 9.993, "c": 7.011}, "sites": [["Ba", "4c", 0.0467, 0.25, 0.4902], ["Zr", "4a", 0, 0, 0], ["S", "4c", 0.4951, 0.25, 0.5633], ["S", "8d", 0.2105, 0.533, 0.7105]], "relaxed_in": "r²SCAN+rVV10", "starting_structure": "a calculated one from the Materials Project"}, "values": {"host_band_gap_eV": 1.81, "p_type_limit_above_valence_band_eV": null, "n_type_limit_below_conduction_band_eV": -0.98, "growth_for_these_limits": "the best for each doping"}, "ground_state": {"method": "r²SCAN+rVV10", "program": "our DFT code", "energy_above_hull_meV_per_atom": 0, "magnetic_order": "none"}, "notes_on_the_results": {"notes": ["Aligned by the mean electrostatic potential, HSE06's valence-band top lies 0.35 eV below r²SCAN+rVV10's, and its conduction-band bottom 0.13 eV above r²SCAN+rVV10's, whose gap is 1.33 eV with the supercell's settings. The chemical potentials are bounded by the crystal's competing phases, calculated in our DFT code with r²SCAN+rVV10 at 0 K. Any lower form of its own formula is ignored.", "p-type limit: not settled, since the whole cell rearranged around Zr on S (6+), which might pin first. The structures that did settle put it at 0.30 eV or more, counted from the valence-band top into the gap. With the Fermi level at that value, interstitial Zr (4+) costs nothing. This is with chemical potentials, counted from the elements at 0 K, of −4.77 eV for Ba, −5.53 eV for Zr and −0.17 eV for S, in equilibrium with solid Ba₃Zr₂S₇ from the Materials Project and solid BaS₃ from the Materials Project.", "In that growth, with the Fermi level at the valence-band top, the formation energies, in the order in which the donors would pin it, are −1.21 eV for interstitial Zr (4+), −0.55 eV for the S vacancy (2+), 0.10 eV for Zr on Ba (3+, spin 1/2), 0.13 eV for Zr on Ba (2+), 0.47 eV for Ba on S (4+), 0.39 eV for interstitial Zr (3+, spin 1/2), 1.48 eV for Zr on S (5+, spin 1/2), 0.98 eV for interstitial Ba (3+, spin 1/2), 1.05 eV for interstitial Ba (2+), 2.42 eV for Zr on S (4+, spin 1), 2.07 eV for S on Ba (2+), 4.04 eV for Zr on S (3+, spin 1/2), 1.98 eV for Zr on Ba (+, spin 1/2), 2.08 eV for S on Ba (+, spin 1/2), 4.74 eV for Ba on S (2+) and 5.76 eV for Zr on S (2+). For a lower form of interstitial Ba (2+), a lower form of Zr on S (4+, spin 1) and a lower form of Zr on S (3+, spin 1/2) there is only a rough estimate from PBEsol, by which each would pin the Fermi level later. Interstitial Zr (4+) has 6 S at 2.36 to 2.68 Å, and one Ba atom has moved 0.8 Å away from it.", "n-type limit: −0.98 eV, counted from the conduction-band bottom into the gap, and so inside the band. Only with the Fermi level there would the Zr vacancy (4−) cost nothing. This is in the growth that favours n-type doping most, with chemical potentials, counted from the elements at 0 K, of −2.90 eV for Ba, −1.76 eV for Zr and −2.05 eV for S, in equilibrium with solid ZrS (structure by analogy) and solid Ba₃Zr₂S₆ (structure by analogy). The limit depends on how stable solid ZrS and solid Ba₃Zr₂S₆ really are, for which only a predicted structure was used.", "In that growth, with the Fermi level at the conduction-band bottom, the formation energies, in the order in which the acceptors would pin it, are 3.91 eV for the Zr vacancy (4−), 2.77 eV for the Ba vacancy (2−), 4.61 eV for the Zr vacancy (3−, spin 1/2), 3.49 eV for interstitial S (2−), 7.16 eV for S on Zr (4−), 3.74 eV for Ba on Zr (2−), 7.02 eV for S on Zr (3−, spin 1/2), 5.21 eV for S on Ba (2−), 6.81 eV for S on Zr (2−), 3.52 eV for interstitial S (−, spin 1/2), 4.45 eV for the Ba vacancy (−, spin 1/2), 4.61 eV for Ba on Zr (−, spin 1/2), 6.13 eV for S on Ba (−, spin 1/2) and 7.23 eV for S on Zr (−, spin 1/2). Where a defect costs more at a greater charge, by these energies it never takes that charge with the Fermi level in the gap. Around the Zr vacancy (4−), its 6 nearest S (at first 2.54 Å away) move about 0.05 Å outwards.", "S on Ba (4+), S on Ba (3+), S on Zr (2+) and S on Zr (+) are left out, since each doesn't hold that charge here, and takes electrons from the valence band or from distant atoms. Interstitial Ba (+), Ba on S (3+), the S vacancy (2−), the S vacancy (−), S on Ba (4−), S on Ba (3−), S on Zr (6−), S on Zr (5−), Ba on S (2−), Ba on S (−), Zr on S (2−) and Zr on S (−) are left out, since each doesn't hold that charge here, and gives electrons to the conduction band or to distant atoms. Whether a defect holds a charge was tested only in PBEsol or r²SCAN, so a state that is left out might be held with the Fermi level between r²SCAN's band edge and HSE06's. The n-type limit lies beyond r²SCAN's own band edge, so such a state could pin the Fermi level sooner. A hole or an electron in a wide orbital that is made of a band's own states is taken to move with that band's edge from r²SCAN to HSE06. The formation energies above include that change, which is 0.35 eV for interstitial Ba (3+, spin 1/2), 0.70 eV for S on Ba (2+), 0.35 eV for S on Ba (+, spin 1/2), 0.26 eV for Ba on S (2+), 0.35 eV for Zr on Ba (3+, spin 1/2) and 0.35 eV for the Ba vacancy (−, spin 1/2). Far inside a band, a charge state that wasn't calculated can form first. So may one that the defect doesn't hold at the band's edge. Such a limit can therefore be too hopeful, by up to about 1 eV."]}, "run_times": {"this_property": ["Our DFT code, r²SCAN single point, 2 runs (20 atoms): 14 s (24 k-points) and 29 s (90 k-points) on 4 vCPUs (Intel Xeon 6975P-C).", "Our DFT code, r²SCAN single point with band energies, 4 runs (20 atoms): from 12 s (32 k-points, bands at 4 k-points) to 36 s (24 k-points, bands at 57 k-points) on 4 vCPUs, summing to 1.8 min.", "Our DFT code, HSE06 single point with band energies (20 atoms, 32 k-points, bands at 4 k-points): 2.2 min on 32 vCPUs (AMD EPYC).", "Our DFT code, r²SCAN DFPT Γ-point phonons, permittivity and Born charges with their ground state (20 atoms, 72 k-points, further k-points of its own for the field's response): 2.7 min on 16 vCPUs (AMD EPYC).", "pydefect, finite-size charge corrections, 116 runs: 2 to 4 s each on 4 vCPUs (AMD EPYC), summing to 6.3 min.", "Its runs, timed or not, include those on the perfect crystal, and any on an element, but not those behind its hull of competing phases."]}}